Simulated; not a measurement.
{"property": "hyperfine couplings of a paramagnetic defect, as ESR and ENDOR would see them", "host": "wurtzite AlN", "formula": "AlN", "defect": "C on a site of N next to S on a site of N", "symbol": "C_N–S_N", "charge": 1, "spin_S": "1/2", "method": "Every coupling is calculated by DFT, and not measured, in the plane-wave PAW program VASP 6.6.1 (a patched build), with the tensors as in Szász, Hornos, Marsman and Gali (Phys. Rev. B 88, 075202). Each is under its method's name: the screened hybrid HSE06; DD-PBE0, an unscreened hybrid with a share of 1/ε∞ = 0.236 of exact exchange (with ε∞ from r²SCAN in our DFT code); the meta-GGA r²SCAN; or the GGA PBEsol. With less exact exchange a trapped carrier tends to spread further. The cell has 160 sites, on r²SCAN's lattice from our DFT code, with the Γ point alone, a cutoff of 400 eV and the PAW files Al_GW, C, N and S_GW. The starting structure and the spin came from an earlier search over sites, shapes and spins, in r²SCAN and HSE06 in our DFT code. HSE06 relaxed it at that spin, aiming at forces under 0.05 eV/Å. Each method was then made self-consistent at that one structure and spin, from HSE06's orbitals. To show the one k-point's error, which is probably smaller in the hybrids, PBEsol was also run on a 2×2×2 Monkhorst–Pack mesh. The contact term includes VASP's perturbative term for the core's polarisation at C and N, which VASP finds with a GGA's potential in every method. It leaves out the frozen core's polarisation at Al and S. The calculation is scalar-relativistic, with no spin–orbit coupling, and so has no g shift and no orbital term. It has no vibrations either. Nuclear spins, moments and abundances are from EasySpin's table, after Stone (IAEA INDC(NDS)-0658 and 0650).", "lab_check": "For nuclei other than transition-metal guests' own, the method passed its check against 73 measured couplings of 45 centres: HSE06's median error in a coupling's size was 7%, with 65 within 30%. DD-PBE0's was 7%, r²SCAN's 10% and PBEsol's 19%. HSE06's median error in 16 measured quadrupole couplings' sizes was 8%, and 58 of 71 centres had the point group of their source's model. Signs weren't checked, and many of the measured values were read from abstracts or from others' tables. Another 8 measured centres have no finished calculation.", "known_error": "In tests in HSE06 on a few centres, the largest coupling of the atom with the most spin changed by up to 7% in a cell twice as large (5 centres, in SiC, AlN, Si₃N₄ and HfO₂), by up to 3% with a higher cutoff and finer grids (9 centres), and by under 1% when relaxed further (10). In the first two of those tests, weaker couplings changed by up to 11% and 6%. All of those were at the Γ point. For five more centres in smaller cells of InGaZnO₄, In₂O₃ and ZnO, three of them at a mean-value point, the higher cutoff and finer grids changed none by over 4%. In narrower gaps the spin reaches further, and the errors are larger: for Se⁺ in Si, in PBEsol, 512 sites on a mesh changed the nearest Si's coupling by about 20%, and a weaker one by over a factor of two. Each PAW file was tested on a few small radicals or free ions, against all-electron X2C in PySCF in the same functional, with the coupling's operator by our own code. Each isotope below has VASP's error in a for the worst test with s-like spin, and for the worst with pure p or d spin, whose a comes from polarisation alone, where there was such a test. Those errors are percentages of the all-electron HSE06 value, and a positive one lies on the side away from zero. With p or d spin, much of r²SCAN's and PBEsol's difference from HSE06 in a is this error in the core's treatment, so b and the atoms' spins compare the functionals more fairly. The field gradients weren't tested in that way. Quadrupole couplings of B, Zn, Ga, Ge and In may be somewhat off. Searching 61 defects again, with three times the random moves, found a lower state at 7 of their 183 stable charges (4%).", "definitions": "Couplings are for H = S·A·I, with the state's whole spin S, and include the sign of the isotope's magnetic moment. The isotropic part a is the contact term. The axial part b is half of the dipolar principal value of largest size, so an axial tensor has a + 2b along its axis and a − b across it. At g = 2, 28.0 MHz splits a line by 1 mT. Vzz is the electric field gradient's principal value of largest size, and η is |Vxx − Vyy|/|Vzz|. In the methods other than HSE06, b and Vzz are from the principal values whose axes lie nearest to HSE06's. An atom's spin is the net spin, in electrons, of all the space that is nearer to it than to any other atom, so a vacancy's is shared among its neighbours. The parts by angular momentum are those within its PAW sphere, which misses much of a diffuse orbital and can take in some of a neighbour's. Places are in Å from the defect's middle. They and the axes are in the Cartesian frame of the primitive cell below. A small v is a vacancy.", "notes": ["The quadrupole coupling of Al may be somewhat too small, through its PAW file."], "structure_in_HSE06": {"in_words": "One C lies on a 4-fold site of N, with 4 Al at 1.94 to 2.03 Å. One S lies on a 4-fold site of N, with 4 Al at 2.21 to 2.30 Å. Those two atoms are 2.96 Å apart.", "atoms_as_element_x_y_z_spin": ["C -0.79 -0.46 -1.17 0.64", "S 0.79 0.46 1.17 0.07", "Al 0.88 0.51 -1.13 0.04", "Al -2.36 0.51 -0.57 0.00", "Al -0.74 -2.30 -0.57 0.00", "Al -0.72 -0.42 -3.19 0.07", "Al -0.99 -0.58 1.97 0.00", "Al 2.59 -0.56 1.98 0.01", "Al 0.82 2.53 1.98 0.01"]}, "spin_on_all_atoms_by_element": {"HSE06": {"Al": 0.14, "C": 0.64, "N": 0.15, "S": 0.07}, "DD-PBE0": {"Al": 0.14, "C": 0.64, "N": 0.15, "S": 0.07}, "r²SCAN": {"Al": 0.13, "C": 0.63, "N": 0.17, "S": 0.08}, "PBEsol": {"Al": 0.14, "C": 0.56, "N": 0.21, "S": 0.09}, "PBEsol on the mesh": {"Al": 0.14, "C": 0.57, "N": 0.2, "S": 0.09}}, "isotopes": {"¹³C": {"I": "1/2", "γ/2π_MHz/T": 10.708, "natural_abundance_percent": 1.07, "tests_on_radicals": {"with s-like spin": {"all_electron_a_in_HSE06_MHz": 288, "VASP's_error_percent": {"HSE06": 1, "r²SCAN": 9, "PBEsol": 5}}, "with pure p spin": {"all_electron_a_in_HSE06_MHz": 83.2, "VASP's_error_percent": {"HSE06": 5, "r²SCAN": 40, "PBEsol": 19}}, "VASP's_error_in_b_in_HSE06_percent": 3}}, "³³S": {"I": "3/2", "γ/2π_MHz/T": 3.272, "Q_barn": -0.0678, "natural_abundance_percent": 0.76, "tests_on_radicals": {"with s-like spin": {"all_electron_a_in_HSE06_MHz": 230, "VASP's_error_percent": {"HSE06": 1, "r²SCAN": -3, "PBEsol": 3}}, "with pure p spin": {"all_electron_a_in_HSE06_MHz": 34.3, "VASP's_error_percent": {"HSE06": -1, "r²SCAN": -18, "PBEsol": 18}}, "VASP's_error_in_b_in_HSE06_percent": 0}}, "²⁷Al": {"I": "5/2", "γ/2π_MHz/T": 11.103, "Q_barn": 0.1466, "natural_abundance_percent": 100.0, "tests_on_radicals": {"with s-like spin": {"all_electron_a_in_HSE06_MHz": 640, "VASP's_error_percent": {"HSE06": -1, "r²SCAN": -5, "PBEsol": 0}}, "with pure p spin": {"all_electron_a_in_HSE06_MHz": -118, "VASP's_error_percent": {"HSE06": 4, "r²SCAN": 11, "PBEsol": -4}}, "VASP's_error_in_b_in_HSE06_percent": 0}}, "¹⁴N": {"I": "1", "γ/2π_MHz/T": 3.078, "Q_barn": 0.02044, "natural_abundance_percent": 99.632, "tests_on_radicals": {"with s-like spin": {"all_electron_a_in_HSE06_MHz": 127, "VASP's_error_percent": {"HSE06": 2, "r²SCAN": 13, "PBEsol": 5}}, "with pure p spin": {"all_electron_a_in_HSE06_MHz": 26.2, "VASP's_error_percent": {"HSE06": 6, "r²SCAN": 67, "PBEsol": 22}}, "VASP's_error_in_b_in_HSE06_percent": 3}}}, "about_the_shells": "No symmetry was imposed on the runs. The approximate point group has those of the crystal's operations that keep the nearby atoms within 0.07 Å (0.2 Å in a flexible network, if its bonds match), and the main spins and their couplings within 15%, in HSE06 or on a mesh if one was run. Spins and tensors are averaged over it, since the supercell and its k-point often have less symmetry than the defect. Where they split like nuclei by more than that, the group found is too low. A shell is the nuclei of one element that lie about as far from the defect's middle and whose principal values match within about 5% of the largest, by symmetry or by chance. Its values are their mean, and its place, neighbours and axis are those of one of them. Only the defect's own atoms, those with the most spin and the most strongly coupled are given, and none that lies nearly as close to the defect's image in the next cell. The values are for one frozen structure, whose spin can be gathered on fewer atoms than ESR finds. A real centre that hops or tunnels between like distortions shows their average, and one on another of the host's sites may differ.", "approximate_point_group": "Cs", "shells": [{"nucleus": "¹³C", "count": 1, "role": "the defect's own and the one with the most spin in HSE06", "place_Å": "-0.79 -0.46 -1.17", "neighbours": "4 Al at 1.94 to 2.03 Å", "spin_on_each_atom": {"HSE06": 0.639, "DD-PBE0": 0.638, "r²SCAN": 0.63, "PBEsol": 0.564, "PBEsol on the mesh": 0.568}, "spin_in_its_sphere_in_HSE06": {"s": 0.015, "p": 0.324}, "isotropic_a_MHz": {"HSE06": 29.8, "DD-PBE0": 28.6, "r²SCAN": 74.2, "PBEsol": 31.1, "PBEsol on the mesh": 31.1}, "core's_part_of_a_in_HSE06_MHz": -64.4, "axial_b_MHz": {"HSE06": 57.2, "DD-PBE0": 57.2, "r²SCAN": 57.9, "PBEsol": 50.2, "PBEsol on the mesh": 50.5}, "principal_values_in_HSE06_MHz": [144, -28.0, -26.8], "axis_of_b_in_HSE06": "0.48 0.28 0.83"}, {"nucleus": "³³S", "count": 1, "role": "the defect's own", "place_Å": "0.79 0.46 1.17", "from_the_nearest_atom_with_the_most_spin_Å": 2.96, "neighbours": "4 Al at 2.21 to 2.30 Å", "spin_on_each_atom": {"HSE06": 0.074, "DD-PBE0": 0.074, "r²SCAN": 0.075, "PBEsol": 0.085, "PBEsol on the mesh": 0.086}, "spin_in_its_sphere_in_HSE06": {"s": 0.007, "p": 0.047, "d": 0.002}, "isotropic_a_MHz": {"HSE06": 30.9, "DD-PBE0": 30.7, "r²SCAN": 33.2, "PBEsol": 26.4, "PBEsol on the mesh": 26.7}, "axial_b_MHz": {"HSE06": 7.87, "DD-PBE0": 7.88, "r²SCAN": 7.91, "PBEsol": 9.05, "PBEsol on the mesh": 9.09}, "principal_values_in_HSE06_MHz": [46.7, 23.2, 22.9], "axis_of_b_in_HSE06": "0.43 0.25 0.87", "quadrupole_coupling_eQVzz/h_MHz": {"HSE06": -4.05, "DD-PBE0": -4.04, "r²SCAN": -3.99, "PBEsol": -4.9, "PBEsol on the mesh": -4.81}, "η_in_HSE06": 0.02}, {"nucleus": "²⁷Al", "count": 1, "place_Å": "-0.72 -0.42 -3.19", "from_the_nearest_atom_with_the_most_spin_Å": 2.03, "neighbours": "3 N at 1.87 to 1.89 Å and 1 C at 2.03 Å", "spin_on_each_atom": {"HSE06": 0.071, "DD-PBE0": 0.071, "r²SCAN": 0.067, "PBEsol": 0.063, "PBEsol on the mesh": 0.065}, "spin_in_its_sphere_in_HSE06": {"s": 0.006, "p": 0.033, "d": 0.014}, "isotropic_a_MHz": {"HSE06": 46.0, "DD-PBE0": 46.1, "r²SCAN": 44.0, "PBEsol": 37.7, "PBEsol on the mesh": 39.3}, "axial_b_MHz": {"HSE06": 15.5, "DD-PBE0": 15.5, "r²SCAN": 14.7, "PBEsol": 13.5, "PBEsol on the mesh": 13.8}, "principal_values_in_HSE06_MHz": [76.9, 30.9, 30.2], "axis_of_b_in_HSE06": "-0.07 -0.04 1.00", "quadrupole_coupling_eQVzz/h_MHz": {"HSE06": 9.3, "DD-PBE0": 9.29, "r²SCAN": 8.7, "PBEsol": 7.97, "PBEsol on the mesh": 8.12}, "η_in_HSE06": 0.14}, {"nucleus": "²⁷Al", "count": 1, "place_Å": "0.88 0.51 -1.13", "from_the_nearest_atom_with_the_most_spin_Å": 1.94, "neighbours": "2 N at 1.84 Å, 1 C at 1.94 Å and 1 S at 2.30 Å", "spin_on_each_atom": {"HSE06": 0.038, "DD-PBE0": 0.037, "r²SCAN": 0.035, "PBEsol": 0.035, "PBEsol on the mesh": 0.034}, "spin_in_its_sphere_in_HSE06": {"s": 0.005, "p": 0.016, "d": 0.009}, "isotropic_a_MHz": {"HSE06": 38.8, "DD-PBE0": 39.0, "r²SCAN": 36.7, "PBEsol": 34.1, "PBEsol on the mesh": 33.6}, "axial_b_MHz": {"HSE06": 9.21, "DD-PBE0": 9.2, "r²SCAN": 8.82, "PBEsol": 7.97, "PBEsol on the mesh": 7.69}, "principal_values_in_HSE06_MHz": [57.2, 30.3, 28.9], "axis_of_b_in_HSE06": "0.86 0.50 -0.09", "quadrupole_coupling_eQVzz/h_MHz": {"HSE06": 18.8, "DD-PBE0": 18.8, "r²SCAN": 18.2, "PBEsol": 18.3, "PBEsol on the mesh": 18.4}, "η_in_HSE06": 0.16}, {"nucleus": "²⁷Al", "count": 2, "place_Å": "-2.36 0.51 -0.57", "from_the_nearest_atom_with_the_most_spin_Å": 1.94, "neighbours": "3 N at 1.88 to 1.90 Å and 1 C at 1.94 Å", "spin_on_each_atom": {"HSE06": 0.004, "DD-PBE0": 0.004, "r²SCAN": 0.001, "PBEsol": 0.005, "PBEsol on the mesh": 0.005}, "spin_in_its_sphere_in_HSE06": {"s": -0.003, "p": -0.004, "d": 0.004}, "isotropic_a_MHz": {"HSE06": -27.0, "DD-PBE0": -26.9, "r²SCAN": -29.3, "PBEsol": -22.2, "PBEsol on the mesh": -22.2}, "axial_b_MHz": {"HSE06": 0.44, "DD-PBE0": 0.43, "r²SCAN": 0.42, "PBEsol": 0.38, "PBEsol on the mesh": 0.42}, "principal_values_in_HSE06_MHz": [-27.7, -27.2, -26.1], "axis_of_b_in_HSE06": "0.86 -0.08 0.51", "quadrupole_coupling_eQVzz/h_MHz": {"HSE06": -4.55, "DD-PBE0": -4.56, "r²SCAN": -4.64, "PBEsol": -4.64, "PBEsol on the mesh": -4.6}, "η_in_HSE06": 0.88}, {"nucleus": "¹⁴N", "count": 2, "place_Å": "-2.28 0.48 -3.68", "from_the_nearest_atom_with_the_most_spin_Å": 3.07, "neighbours": "4 Al at 1.87 to 1.90 Å", "spin_on_each_atom": {"HSE06": 0.041, "DD-PBE0": 0.041, "r²SCAN": 0.044, "PBEsol": 0.049, "PBEsol on the mesh": 0.049}, "spin_in_its_sphere_in_HSE06": {"s": 0.002, "p": 0.029}, "isotropic_a_MHz": {"HSE06": 5.21, "DD-PBE0": 5.14, "r²SCAN": 6.12, "PBEsol": 3.88, "PBEsol on the mesh": 3.96}, "core's_part_of_a_in_HSE06_MHz": -2.14, "axial_b_MHz": {"HSE06": 2.32, "DD-PBE0": 2.33, "r²SCAN": 2.49, "PBEsol": 2.59, "PBEsol on the mesh": 2.6}, "principal_values_in_HSE06_MHz": [9.86, 2.91, 2.88], "axis_of_b_in_HSE06": "0.47 -0.37 0.81", "quadrupole_coupling_eQVzz/h_MHz": {"HSE06": -0.14, "DD-PBE0": -0.14, "r²SCAN": -0.14, "PBEsol": -0.16, "PBEsol on the mesh": -0.15}, "η_in_HSE06": 0.8}, {"nucleus": "²⁷Al", "count": 1, "place_Å": "-0.99 -0.58 1.97", "from_the_nearest_atom_with_the_most_spin_Å": 3.15, "neighbours": "3 N at 1.85 to 1.86 Å and 1 S at 2.21 Å", "spin_on_each_atom": {"HSE06": 0.001, "DD-PBE0": 0.001, "r²SCAN": 0.001, "PBEsol": 0.001, "PBEsol on the mesh": 0.001}, "spin_in_its_sphere_in_HSE06": {"s": 0.001}, "isotropic_a_MHz": {"HSE06": 6.1, "DD-PBE0": 6.14, "r²SCAN": 6.25, "PBEsol": 6.33, "PBEsol on the mesh": 6.62}, "axial_b_MHz": {"HSE06": 0.58, "DD-PBE0": 0.58, "r²SCAN": 0.58, "PBEsol": 0.56, "PBEsol on the mesh": 0.58}, "principal_values_in_HSE06_MHz": [7.26, 5.64, 5.4], "axis_of_b_in_HSE06": "-0.36 -0.21 0.91", "quadrupole_coupling_eQVzz/h_MHz": {"HSE06": 12.5, "DD-PBE0": 12.5, "r²SCAN": 11.9, "PBEsol": 12.0, "PBEsol on the mesh": 12.0}, "η_in_HSE06": 0.38}, {"nucleus": "²⁷Al", "count": 2, "place_Å": "-0.72 -2.23 -5.58", "from_the_nearest_atom_with_the_most_spin_Å": 4.76, "neighbours": "4 N at 1.88 to 1.90 Å", "spin_on_each_atom": {"HSE06": 0.004, "DD-PBE0": 0.004, "r²SCAN": 0.004, "PBEsol": 0.005, "PBEsol on the mesh": 0.005}, "spin_in_its_sphere_in_HSE06": {"p": 0.002, "d": 0.001}, "isotropic_a_MHz": {"HSE06": 3.74, "DD-PBE0": 3.86, "r²SCAN": 4.42, "PBEsol": 3.91, "PBEsol on the mesh": 4.77}, "axial_b_MHz": {"HSE06": 1.02, "DD-PBE0": 1.03, "r²SCAN": 1.1, "PBEsol": 1.25, "PBEsol on the mesh": 1.23}, "principal_values_in_HSE06_MHz": [5.78, 2.81, 2.64], "axis_of_b_in_HSE06": "0.01 -0.07 1.00", "quadrupole_coupling_eQVzz/h_MHz": {"HSE06": 2.48, "DD-PBE0": 2.49, "r²SCAN": 2.46, "PBEsol": 2.45, "PBEsol on the mesh": 2.42}, "η_in_HSE06": 0.33}], "agreement_between_methods": {"about": "Each is against HSE06. The overlap is 1 − Σ|s − s′|/Σ(|s| + |s′|) over all atoms, and is 1 where their spins are the same. The counts and the mean are over the shells above that have a principal value of 5 MHz or more in HSE06, and the mean is of the changes' sizes, in the principal value whose axis lies nearest to that of HSE06's largest. DD-PBE0 has nearly HSE06's share of exact exchange in this host, so their agreement is little test.", "DD-PBE0": {"overlap_of_the_atoms'_spins": 1.0, "shells_with_the_same_sign_of_a": "8 of 8", "same_strongest_shell": true, "mean_change_in_the_largest_principal_value_percent": 1}, "r²SCAN": {"overlap_of_the_atoms'_spins": 0.98, "shells_with_the_same_sign_of_a": "8 of 8", "same_strongest_shell": true, "mean_change_in_the_largest_principal_value_percent": 10}, "PBEsol": {"overlap_of_the_atoms'_spins": 0.92, "shells_with_the_same_sign_of_a": "8 of 8", "same_strongest_shell": true, "mean_change_in_the_largest_principal_value_percent": 10}}, "host_crystal": {"space_group": "P6_3mc", "primitive_cell_Å": ["3.1071 0.0000 0.0000", "-1.5536 2.6908 0.0000", "0.0000 0.0000 4.9789"], "supercell_matrix": [[-4, 0, 0], [1, -2, 2], [2, 5, 0]], "nearest_image_Å": 12.4}, "run_times": ["a rough start in PBEsol or PBEsol+U, an HSE06 relaxation, and the couplings in HSE06 and then in the three other methods, and in PBEsol on a mesh, in VASP (160 atoms): 2,751 s on 16 vCPUs (AMD EPYC)."]}